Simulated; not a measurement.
{"formula": "Y2FeAl4Ge2", "space_group": "I4/mmm", "property": "phonon-limited electrical resistivity", "method": {"name": "An attempt at harmonic phonons and their coupling to the electrons by linear response in r²SCAN, without spin–orbit coupling, and then at the Boltzmann equation, whose result our own script scales to the converged plasma energy", "program": "dft", "known_error": "In our tests it gave 0.35 to 1.6 times the measured resistivities of 37 compounds, and typically 0.85 times."}, "notes": ["The remaining notes are on the crystal's structure and ground state.", "r²SCAN can give a metal moments that are too large, or that the real one lacks, and can choose the wrong order."], "caution": "Some of these results are doubtful; see the notes after them.", "structure": {"cell": {"a": 4.13, "c": 19.571}, "sites": [["Y", "4e", 0, 0, 0.1835], ["Fe", "2a", 0, 0, 0], ["Al", "8g", 0, 0.5, 0.0656], ["Ge", "4e", 0, 0, 0.3363]], "relaxed_in": "r²SCAN", "starting_structure": "a calculated one from the Materials Cloud three-dimensional crystals database, as copied in the data set Massive Atomic Diversity"}, "values": {"resistivity_300K_microohm_cm": null}, "ground_state": {"method": "r²SCAN", "program": "dft", "energy_above_hull_meV_per_atom": 0, "magnetic_order": "antiferromagnetic"}, "notes_on_the_results": {"notes": ["No value is given. The ground state has moments, which a run in PBEsol didn't keep, and this calculation is of the crystal without them.", "The run's numbers follow all the same. They may be far off.", "The DFT code relaxed the crystal again in r²SCAN, where its volume is 0.3% smaller. Linear response gave its harmonic phonons and their coupling to the electrons, on a mesh that stands for a supercell 12 Å wide. The electrons' smearing of 0.4 eV, with which the phonons were calculated, can hide a weak charge-density wave. For the sums over the Fermi surface, the phonons and their coupling were interpolated onto a much denser mesh.", "By the Boltzmann equation, phonons give a perfect crystal 46.5 μΩ cm at 300 K, as the inverse of its mean conductivity. It is 36.0 in the plane of a and b, and 113 along c.", "Carriers, in r²SCAN: a plasma energy of 2.79 eV, 0.45 states per eV per atom at the Fermi level, and a root mean square speed of 0.35 × 10⁶ m/s. The plasma energy is a root mean square over directions. It is 3.12 in the plane of a and b, and 1.95 along c. The density of states is averaged over much less than 0.1 eV, and a mean over that range differs from it.", "Scattering: λ = 0.40, and λ_tr = 0.35 with each collision counted by how much it turns the current. Half of λ_tr comes from phonons under 24.0 meV. The lifetime, by Drude's formula, is 13.5 fs.", "In μΩ cm, the resistivity is 1207 λ_tr over the square of the plasma energy in eV, times 0.91 for how fully 300 K excites the phonons, and times 0.93 for the rest: the current favours the states that scatter least, and the bands change within kT of the Fermi level. With only the temperature and the phonons' excitation changed, as in Ziman's formula, it rises by 0.392% per K at 300 K, and falls to 4.92 μΩ cm at 77 K, where that formula errs high. Half of the resistivity at 77 K comes from phonons under 19.1 meV.", "The mean free path, weighted by the current, is 6.10 nm. A square wire 8 nm wide along a, the best of three directions at right angles, would have 54.2 μΩ cm, if its walls scatter every electron diffusely. Wires in other directions may differ: in our two tests on cubic metals, they gave up to 7% more in NiAl, and about twice as much in ReO₃.", "By Drude's formula, the resistivity is scaled from the plasma energy on the Fermi surface's mesh to the converged one. The mean free path isn't scaled, and its change with the mesh isn't given. With an eighth of the points on the mesh for the Fermi surface, the resistivity comes out within 1%, and the wire's differs by under 1%. The full mesh's density of states is within 3% of the converged one. The phonons' own mesh wasn't refined. The phonons were calculated directly at none of the wavevectors that would double the primitive cell, so an instability there could be missed."]}, "run_times": {"this_property": ["r²SCAN single point, 2 runs (9 atoms): 6 s (64 k-points) and 10 s (576 k-points) on 4 vCPUs (AMD EPYC).", "r²SCAN relaxation (9 atoms, 243 k-points, 5 steps): 14 s on 4 vCPUs (AMD EPYC).", "r²SCAN DFPT electron–phonon coupling with its ground state, Boltzmann resistivity and Eliashberg equations (9 atoms, 243 k-points, 9-point q-mesh, 4,608-point fine k- and q-mesh): 35 min on 60 vCPUs (Intel Xeon).", "Together these used 35 vCPU-hours."]}}